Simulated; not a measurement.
{"property": "formation energy and charge levels of a defect in a 2D semiconductor or insulator", "host": "monolayer SnS (puckered)", "formula": "SnS", "defect": "an adatom of Cl", "symbol": "Cl_ad", "series": ["Adatoms on monolayer SnS, with what is put in changing", "Monolayers with Cl as an adatom, with the host changing"], "method": "Plane-wave PAW DFT in our DFT code, on a free-standing monolayer that repeats only in its plane, with no symmetry and no vibrations. r²SCAN+rVV10 made 76 rough relaxations in a cell of 48 sites at one k-point, from different sites, remade bonds, random moves and net spins, and from the lowest neutral shapes among 120 relaxations in the learned potential PET-MAD and in another. r²SCAN+rVV10 relaxed the lowest few at each charge in the main cell of 100 sites at Γ, and HSE06, which has no dispersion here, relaxed the lowest few of those, and each charge's shape at the next. r²SCAN+rVV10 also tried HSE06's lowest. rev-vdW-DF2 relaxed only r²SCAN+rVV10's lowest, or failing that HSE06's. Each of these three functionals has its own lattice, which is held. Forces were brought under 0.025 eV/Å. The charges from −2 to +2 were tried. The screened hybrid is a single point on HSE06's structure. It is r²SCAN with a share of exact exchange that follows the sheet's calculated screening, from 10% at short range to 100% at long range. Spin–orbit coupling is only in the values that name it, which are single points with any moment along the normal. Each listed charge's lowest state in the main cell was tested by our DFT code's search for lower electronic states. A charged cell is corrected to a lone defect by our own form of the dielectric-slab correction (after Komsa and others, Phys. Rev. X 4, 031044), with r²SCAN+rVV10's static polarisabilities and the far atoms' potentials. The large cell has 196 sites.", "lab_check_and_known_error": "This kind missed its lab check for levels, sites and ionisation energies, and passed it for the type of doping. The levels were measured by tunnelling in Mo and W dichalcogenides on substrates, while these sheets are free, and are themselves uncertain by 0.1 to 0.35 eV. With spin–orbit shifts added, HSE06's one-electron levels missed 21 measured depths by 0.30 eV on average (14% of the gap, against a mark of 10%), mostly by being shallower, and ordered 87% of clearly different pairs rightly. Its charge transition levels missed 12 by 0.29 eV (15%), the screened hybrid's by 0.27 (14%), and both ordered only 55% rightly. HSE06 had the measured type of doping in 24 of 26 cases, and the site, shape or spin in 10 of 14, some of them measured on thicker crystals, and two hosts' ionisation energies missed by 3% on average. Before doubtful measurements were set aside those were 25 of 29, 10 of 15 and, for three hosts, 6%. No formation energy was checked against a measurement. In r²SCAN+rVV10, and mostly in Mo and W dichalcogenides, a cell about twice as large moved formation energies and levels by 0.02 eV on average (under 1% of the mean energy or gap), though a shallow carrier's can move by 0.2. In that functional VASP repeated 49 formation energies to 0.02 eV on average (0.7% of their mean size), and 99 levels to under 0.01 eV (0.3% of the gap). In 59 cases from across this kind, a search with three times the starts found an HSE06 state that was over 0.1 eV lower (4% of a typical gap) at 10 of 195 charges, by up to 0.85 eV, though at none in a Mo or W dichalcogenide.", "definitions": "A defect counts as named while its guests stay near their sites and no other atom leaves its own by most of a bond. Other defects of the same atoms, such as swaps, weren't searched in full. Charge transition levels are thermodynamic, between the lowest shapes and spins found at each charge, and include the weakly screened energy of charging a sheet in vacuum. Of the band gaps, only the screened hybrid's and G₀W₀'s have that energy too, so a level just beyond another method's edge (a negative depth) can be inside a free sheet's gap. The screened hybrid's depths can be a few tenths of an eV too large, as its gap is mostly wider than G₀W₀'s and lacks spin–orbit coupling. A substrate or a dielectric would narrow the gap, and make donors and acceptors shallower. A carrier spreads over the cell if its mean weight on the outer half of the atoms is over 60% of that on all. A charge that is only such a carrier isn't counted, and a method that doesn't hold a charge has no value for its levels. A defect that is positive at mid-gap acts as a donor, and one that is negative as an acceptor, while a neutral one may still be a deep trap. There two charges are given where a level lies within 0.1 eV, and a neutral defect's spread carrier counts as given up. The screening length is 2π times the in-plane polarisability. One-electron levels are Kohn–Sham eigenvalues above that method's valence band, aligned by the far atoms with no charge correction. They're among the ten bands on either side of the last filled one, less those that spread over the cell. Without spin or spin–orbit coupling each holds two electrons. HSE06's solid reservoirs have r²SCAN+rVV10's cells, which are scaled to its own minimum unless they hold layers, chains or molecules. In a limit that is rich in one of the host's elements, the monolayer sets the other's, and no further compound is considered. A method in which the monolayer is unstable against its elements has no such limits. Heights count from the bent sheet, and nearest atoms are in Å from the defect's middle, with z along the normal. Moments are Hirshfeld's. A small v is a vacancy.", "notes": ["Cl_ad(+1) ended with another shape in rev-vdW-DF2 than it started with.", "At the charge +2, r²SCAN+rVV10 didn't hold a further hole at the defect.", "At the charge -2, r²SCAN+rVV10 didn't hold a further electron at the defect."], "host_values": {"lattice_constants_Å": {"HSE06": [3.965, 4.439], "r²SCAN+rVV10": [3.959, 4.353], "rev-vdW-DF2": [4.053, 4.243]}, "bonds_in_HSE06_Å": {"Sn–S": [2.57, 2.66]}, "band_gap_eV": {"HSE06": 2.23, "screened hybrid": 3.08, "r²SCAN+rVV10": 1.87, "rev-vdW-DF2": 1.51, "r²SCAN+rVV10 with spin–orbit coupling": 1.79, "G₀W₀ from r²SCAN, on HSE06's structure": 3.07}, "valence_band_from_the_vacuum_eV": {"HSE06": -5.21, "screened hybrid": -5.67, "r²SCAN+rVV10": -4.95, "rev-vdW-DF2": -4.79, "r²SCAN+rVV10 with spin–orbit coupling": -4.96}, "static_screening_length_in_r²SCAN+rVV10_Å": 79.6, "carriers_trapped_by_the_perfect_sheet": {"about": "In the same cells and methods, the sheet with no defect was searched for a pair of holes or of electrons that traps itself, from joined atoms and broken bonds, and in HSE06 for a single carrier, from a few distortions. A positive depth means that they are lower trapped than in the band, and a negative one that the state is metastable. No barrier to trapping was calculated, and none of this was checked against a measurement.", "states": [{"carriers": "an electron", "structure_in_HSE06": "Of the host's atoms, these have drawn together: S–Sn from 3.37 to 2.67 Å. Of the host's atoms, these have drawn apart: S–Sn from 2.66 to 3.12 Å, S–Sn from 2.66 to 3.15 Å and S–Sn from 2.66 to 3.26 Å. The sheet bends by 0.3 Å across the cell. The largest moment is 0.31 μB, on Sn.", "transition": "(0/-1)", "below_the_conduction_band_eV": {"HSE06": -0.44, "screened hybrid": -0.01}}, {"carriers": "two electrons", "structure_in_HSE06": "Of the host's atoms, these have drawn together: S–Sn from 3.37 to 2.61 Å, S–Sn from 3.37 to 2.69 Å, S–Sn from 3.37 to 2.75 Å and Sn–Sn from 4.16 to 3.01 Å. Of the host's atoms, these have drawn apart: S–Sn from 2.66 to 3.18 Å, S–Sn from 2.66 to 3.24 Å and S–Sn from 2.66 to 3.52 Å. The sheet bends by 0.4 Å across the cell.", "transition": "(0/-2)", "below_the_conduction_band_eV": {"HSE06": -0.16, "screened hybrid": 0.28, "r²SCAN+rVV10": -0.3}}, {"carriers": "a hole", "structure_in_HSE06": "No bond is made or broken. The sheet bends by 0.2 Å across the cell. The largest moment is 0.32 μB, on Sn.", "transition": "(+1/0)", "above_the_valence_band_eV": {"HSE06": -0.15, "screened hybrid": 0.23}}, {"carriers": "two holes", "structure_in_HSE06": "Of the host's atoms, these have drawn together: S–Sn from 3.37 to 2.60 Å (×2). Of the host's atoms, these have drawn apart: S–Sn from 2.66 to 3.47 Å (×2). The sheet bends by 0.5 Å across the cell.", "transition": "(+2/0)", "above_the_valence_band_eV": {"HSE06": -0.08, "screened hybrid": 0.26, "r²SCAN+rVV10": -0.36}}]}, "formation_energy_eV_per_formula_unit": {"HSE06": -0.82, "r²SCAN+rVV10": -0.77, "rev-vdW-DF2": -0.83}}, "formation_energy_when_neutral_eV": {"from Cl₂ gas": {"HSE06": -0.66, "r²SCAN+rVV10": -0.97, "rev-vdW-DF2": -0.9, "r²SCAN+rVV10 in the large cell": -0.97}}, "energy_released_as_the_free_neutral_atom_joins_the_sheet_eV": {"HSE06": 1.96, "r²SCAN+rVV10": 2.28, "rev-vdW-DF2": 2.32, "r²SCAN+rVV10 in the large cell": 2.28}, "charge_with_the_Fermi_level_at_mid_gap": {"HSE06": "-1", "screened hybrid": "-1", "r²SCAN+rVV10": "-1", "rev-vdW-DF2": "-1"}, "charges_stable_within_the_gap": {"HSE06": [1, -1], "screened hybrid": [1, -1]}, "charge_transition_levels": [{"transition": "(+1/0)", "from_the_vacuum_eV": {"HSE06": -4.24, "screened hybrid": -4.34, "r²SCAN+rVV10": -4.39, "rev-vdW-DF2": -4.37, "r²SCAN+rVV10 with spin–orbit coupling": -4.4, "r²SCAN+rVV10 in the large cell": -4.39}, "above_the_valence_band_eV": {"HSE06": 0.97, "screened hybrid": 1.34, "r²SCAN+rVV10": 0.57, "rev-vdW-DF2": 0.42, "r²SCAN+rVV10 with spin–orbit coupling": 0.57, "r²SCAN+rVV10 in the large cell": 0.57}, "below_the_conduction_band_eV": {"HSE06": 1.26, "screened hybrid": 1.75, "r²SCAN+rVV10": 1.3, "rev-vdW-DF2": 1.09, "r²SCAN+rVV10 with spin–orbit coupling": 1.22, "r²SCAN+rVV10 in the large cell": 1.3}, "notes_on_the_results": {"caution": ["In HSE06 the charge 0 is never the lowest (negative U)."]}}, {"transition": "(0/-1)", "from_the_vacuum_eV": {"HSE06": -4.38, "screened hybrid": -4.42, "r²SCAN+rVV10": -4.31, "rev-vdW-DF2": -4.32, "r²SCAN+rVV10 with spin–orbit coupling": -4.32, "r²SCAN+rVV10 in the large cell": -4.33}, "above_the_valence_band_eV": {"HSE06": 0.83, "screened hybrid": 1.25, "r²SCAN+rVV10": 0.64, "rev-vdW-DF2": 0.47, "r²SCAN+rVV10 with spin–orbit coupling": 0.64, "r²SCAN+rVV10 in the large cell": 0.62}, "below_the_conduction_band_eV": {"HSE06": 1.4, "screened hybrid": 1.83, "r²SCAN+rVV10": 1.23, "rev-vdW-DF2": 1.04, "r²SCAN+rVV10 with spin–orbit coupling": 1.14, "r²SCAN+rVV10 in the large cell": 1.25}, "notes_on_the_results": {"caution": ["In HSE06 the charge 0 is never the lowest (negative U)."]}}, {"transition": "(+1/-1)", "from_the_vacuum_eV": {"HSE06": -4.31, "screened hybrid": -4.38, "r²SCAN+rVV10": -4.35, "rev-vdW-DF2": -4.35, "r²SCAN+rVV10 with spin–orbit coupling": -4.36, "r²SCAN+rVV10 in the large cell": -4.36}, "above_the_valence_band_eV": {"HSE06": 0.9, "screened hybrid": 1.29, "r²SCAN+rVV10": 0.6, "rev-vdW-DF2": 0.44, "r²SCAN+rVV10 with spin–orbit coupling": 0.6, "r²SCAN+rVV10 in the large cell": 0.59}, "below_the_conduction_band_eV": {"HSE06": 1.33, "screened hybrid": 1.79, "r²SCAN+rVV10": 1.27, "rev-vdW-DF2": 1.06, "r²SCAN+rVV10 with spin–orbit coupling": 1.18, "r²SCAN+rVV10 in the large cell": 1.28}}], "agreement_of_the_methods": "HSE06, r²SCAN+rVV10 and rev-vdW-DF2 agree on the sign of the formation energy from the elements, and span 0.31 eV, or 32% of the largest. HSE06, screened hybrid, r²SCAN+rVV10 and rev-vdW-DF2 agree on its charge at mid-gap. From the vacuum, the 4 functionals' (+1/0) levels span 0.15 eV, or 7% of HSE06's gap. From the vacuum, the 4 functionals' (0/-1) levels span 0.11 eV, or 5% of HSE06's gap. From the vacuum, the 4 functionals' (+1/-1) levels span 0.07 eV, or 3% of HSE06's gap.", "states": [{"charge": 1, "method": "HSE06", "net_spin_μB": 0, "structure": "One Cl lies 1.82 Å beyond the sheet's outer plane of atoms, in line with a site of S on the sheet's far side along the normal, with 1 Sn at 2.32 Å.", "Bader_charges_e": ["Cl -0.55"], "one_electron_levels_in_the_gap_eV": {"HSE06": ["2.12: empty, 49% on Sn, 44% on S, 7% on Cl"], "r²SCAN+rVV10 with spin–orbit coupling": ["1.34 (×2): empty"]}, "charge_correction_eV": 0.49, "nearest_atoms": ["Cl 0.00 0.00 3.24", "Sn -0.01 -0.98 1.13", "S 2.01 2.12 1.05", "S -2.02 2.11 1.05", "S 1.98 -2.34 1.11", "S -2.00 -2.34 1.11"]}, {"charge": 0, "method": "HSE06", "net_spin_μB": 1, "structure": "One Cl lies 2.32 Å beyond the sheet's outer plane of atoms, in line with a site of Sn along the normal, with 1 Sn at 2.45 Å. The sheet bends by 0.1 Å across the cell.", "largest_moments_μB": ["Sn 0.29", "S 0.21", "Cl 0.16", "S 0.07", "S 0.07"], "Bader_charges_e": ["Cl -0.62"], "one_electron_levels_in_the_gap_eV": {"HSE06": ["0.48: up, filled, 51% on S, 37% on Sn, 12% on Cl", "1.44: down, empty, 47% on S, 39% on Sn, 14% on Cl"], "r²SCAN+rVV10 with spin–orbit coupling": ["0.48: filled", "0.97: empty"]}, "nearest_atoms": ["Cl 0.00 0.00 3.65", "Sn 0.00 -0.19 1.21", "S 1.94 -1.87 1.02", "S -1.94 -1.87 1.02", "S 1.94 2.38 0.91", "S -1.94 2.38 0.91"], "next_states_found": [{"higher_by_eV": {"HSE06": 0.36}, "net_spin_μB": 1, "structure": "One Cl lies 2.74 Å beyond the sheet's outer plane of atoms, leaning from its nearest atom, with 1 Sn at 2.45 Å. Of the host's atoms, these have drawn together: S–Sn from 3.37 to 2.78 Å. Of the host's atoms, these have drawn apart: S–Sn from 2.57 to 3.56 Å. The sheet bends by 0.3 Å across the cell."}]}, {"charge": -1, "method": "HSE06", "net_spin_μB": 0, "structure": "One Cl lies 2.65 Å beyond the sheet's outer plane of atoms, leaning from its nearest atom, with 1 Sn at 2.50 Å. Of the host's atoms, these have drawn apart: S–Sn from 2.57 to 3.25 Å.", "Bader_charges_e": ["Cl -0.72"], "one_electron_levels_in_the_gap_eV": {"HSE06": [], "r²SCAN+rVV10 with spin–orbit coupling": ["0.07 (×2): filled"]}, "charge_correction_eV": 0.64, "nearest_atoms": ["Cl 0.00 0.00 4.20", "Sn 0.00 1.26 2.03", "S 2.01 -0.29 1.18", "S -2.01 -0.29 1.18", "Sn 0.00 -2.84 1.52"]}], "lowest_neutral_shapes_of_the_search": [{"method": "r²SCAN+rVV10, roughly, in the small cell", "above_the_lowest_eV": 0.0, "net_spin_μB": 1, "structure": "One Cl lies 2.29 Å beyond the sheet's outer plane of atoms, in line with a site of Sn along the normal, with 1 Sn at 2.45 Å."}, {"method": "r²SCAN+rVV10, roughly, in the small cell", "above_the_lowest_eV": 0.42, "net_spin_μB": 1, "structure": "One Cl lies 2.67 Å beyond the sheet's outer plane of atoms, leaning from its nearest atom, with 1 Sn at 2.45 Å. Of the host's atoms, these have drawn together: S–Sn from 3.31 to 2.78 Å. Of the host's atoms, these have drawn apart: S–Sn from 2.57 to 3.54 Å. The sheet bends by 0.1 Å across the cell."}], "run_times": ["r²SCAN+rVV10 single point in our DFT code (48 atoms): 20 s on 4 vCPUs (AMD EPYC).", "r²SCAN+rVV10 rough relaxations of the search, up to eight in turn, in our DFT code, 15 runs (49 atoms): 190 to 5,869 s each on 4 vCPUs (AMD EPYC, Intel Xeon).", "relaxations with a learned potential, and not DFT (49 atoms): 8 s on one shared H100.", "relaxations with the learned potential PET-MAD, and not DFT (49 atoms): 95 s on 16 vCPUs (Intel Xeon).", "r²SCAN+rVV10 single point in our DFT code, 5 runs (100 to 101 atoms): 27 to 173 s each on 16 vCPUs (AMD EPYC, Intel Xeon).", "r²SCAN+rVV10 relaxation in our DFT code, 7 runs (101 atoms): 164 to 592 s each on 16 vCPUs (AMD EPYC 9755, Intel Xeon).", "HSE06 single point in our DFT code (100 atoms): 14 s on one H100.", "HSE06 relaxation in our DFT code, 8 runs (101 atoms): 14 to 46 s each on one H100.", "HSE06 search for a lower electronic state in our DFT code, 3 runs (101 atoms): 27 to 32 s each on one H100.", "r²SCAN+rVV10 search for a lower electronic state in our DFT code, 3 runs (101 atoms): 164 to 290 s each on 16 vCPUs (AMD EPYC 9755, Intel Xeon).", "screened hybrid single point in our DFT code (100 atoms): 29 s on one H100.", "screened hybrid single point with a search for a lower electronic state in our DFT code, 3 runs (101 atoms): 36 to 82 s each on one H100.", "rev-vdW-DF2 single point in our DFT code (100 atoms): 29 s on 16 vCPUs (AMD EPYC).", "rev-vdW-DF2 relaxation with a search for a lower electronic state in our DFT code, 3 runs (101 atoms): 136 to 399 s each on 16 vCPUs (AMD EPYC 9755, Intel Xeon).", "r²SCAN+rVV10 spin–orbit single point in our DFT code (100 atoms): 15 s on one H200.", "r²SCAN+rVV10 spin–orbit single point with a search for a lower electronic state in our DFT code, 3 runs (101 atoms): 12 to 26 s each on one H100.", "r²SCAN+rVV10 single point in our DFT code (196 atoms): 10 s on one H200.", "r²SCAN+rVV10 relaxation in our DFT code, 3 runs (197 atoms): 17 to 29 s each on one H100."]}